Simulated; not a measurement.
{"title": "H* + H* → H₂(g), at neighbouring atoms of two dimers in one row (Si–H and Si–H) on Si₀.₅Ge₀.₅(001)-2×1", "sort": "recombinative desorption", "process": "epitaxy on Si₀.₅Ge₀.₅ from the vapour, or its doping, pretreatment or contamination", "equation": "H* + H* → H₂(g)", "surface": "Si₀.₅Ge₀.₅(001)-2×1: rows of dimers, eight to a cell. It is clean but for the reacting site. The site is neighbouring atoms of two dimers in one row (Si and Si), which each bear H. In the equation, * marks a group on the surface.", "series": [{"series": "recombinative desorption, as the crystal changes (reaction: H* + H* → H₂(g); face: (001)-2×1; cover of the other sites: none; site: neighbouring atoms of two dimers in one row)", "what_changes": "the crystal", "here": "Si₀.₅Ge₀.₅, at neighbouring atoms of two dimers in one row (Si–H and Si–H)"}, {"series": "recombinative desorption, as the strain changes (reaction: H* + H* → H₂(g); crystal: Si₀.₅Ge₀.₅; face: (001)-2×1; cover of the other sites: none; at neighbouring atoms of two dimers in one row (Si–H and Si–H))", "what_changes": "the strain", "here": "none"}, {"series": "recombinative desorption, as the site changes (reaction: H* + H* → H₂(g); crystal: Si₀.₅Ge₀.₅; face: (001)-2×1; cover of the other sites: none)", "what_changes": "the site", "here": "at neighbouring atoms of two dimers in one row (Si–H and Si–H)"}, {"series": "recombinative desorption, as the reaction changes (crystal: Si₀.₅Ge₀.₅; face: (001)-2×1; cover of the other sites: none; site: neighbouring atoms of two dimers in one row)", "what_changes": "the reaction", "here": "H* + H* → H₂(g), at neighbouring atoms of two dimers in one row (Si–H and Si–H)"}, {"series": "recombinative desorption, as the cover of the other sites changes (reaction: H* + H* → H₂(g); crystal: Si₀.₅Ge₀.₅; face: (001)-2×1; at neighbouring atoms of two dimers in one row (Si–H and Si–H))", "what_changes": "the cover of the other sites", "here": "none"}], "method": {"slab": "The slab has 7 atomic layers, and was built at the weighted mean of the r²SCAN+rVV10 lattice constants of Si and Ge. Its atoms are in one fixed random arrangement, apart from the site's, and other arrangements would give other values. Its lowest two layers are held, as is the underside's ending of H. The top's reconstruction and cover were chosen, and weren't tested against others. For this record DFT relaxed all but the 64 held atoms of the slab's 146 (Ge₅₆Si₅₆H₃₄), in a periodic cell of 15.69 by 15.69 Å at 90° (2.46 nm²) that is 25 Å high.", "dft": "Plane-wave PAW DFT in our DFT code, with a cutoff of 510 eV (around which the plane waves fade out), the single k-point (0.25, 0.25), Gaussian smearing of 0.02 eV and a dipole correction. Each gas is one molecule in a box, at the same cutoff. Structures were converged on r²SCAN+rVV10's own forces, to 0.03 eV/Å unless a doubt says otherwise, by our optimiser, in which a learned potential only chooses the next point. Each energy is then a single point with a search for lower electronic states, magnetic ones included. The values in HSE06-D3(BJ), rev-vdW-DF2 and RPBE are such single points on r²SCAN+rVV10's structures, and not those methods' own minima or saddles. RPBE has no dispersion term, so can put a state that dispersion binds, as it does a large adsorbed molecule, far too high.", "search": "Paths were searched with the potential PET-MAD (PET-MAD-S 1.6, learned from r²SCAN without spin), with D3(BJ) added. From 1 choice of reacting atoms it relaxed 101 poses with the bonds half made, tried to climb from 7 of them to saddles, and drove the bonds from 10 other starts, and found 17 paths, repeats included. 3 of the lowest paths were then tried in DFT. The record gives one that runs downhill from the gas if there is one, and otherwise the lowest, preferring those without side reactions. Each saddle has a negative curvature in DFT, and was followed down on both sides. A lower path, or another reaction altogether, may exist.", "zero_point_terms": "They are harmonic, from the vibrations of 9 atoms at and around the reacting bonds, with all the others held. Each is for r²SCAN+rVV10's own states, and needn't suit a method whose value is between others."}, "known_errors": ["This sort of step missed our check against measurements. Against 6 measured barriers to the desorption of H₂ from Si, Ge and diamond, and of HCl and HBr from Ge, with zero-point terms added and the lowest of our mechanisms for each, r²SCAN+rVV10 was off by 0.33 eV on average (15% of their mean size), and too high in 4. On the same structures the error was 0.34 eV (15%) in HSE06-D3(BJ), 0.43 eV (19%) in rev-vdW-DF2, 0.49 eV (21%) in RPBE. Of 8 differences over 0.3 eV between those cases, r²SCAN+rVV10 had the right sign in 8, and was off by 0.63 eV (39%) on average. Most of the references rest on desorption peaks with an assumed prefactor, and are uncertain by about 15%. The largest misses, on diamond, are each for one mechanism. ", "In 94 random steps of this kind, a second search with two to four times the tries found a path more than 0.1 eV lower, or one with no barrier, in 6, where barriers averaged 1.0 eV. Six slower ones hadn't ended, and neither search can find a mechanism that wasn't among its routes.", "On our structures, mostly of non-metals, VASP's single points repeated 133 of r²SCAN+rVV10's barriers to 0.008 eV on average (1% of their mean size), and 159 reaction energies to 0.012 eV (1%). A finer k-mesh moved such values by under 0.01 eV on average (under 1%), and by 0.17 eV at most.", "Energies are electronic ones, extrapolated to no smearing, with no zero-point, thermal or entropy terms and no spin–orbit coupling. They hold for this slab and coverage, and the slab's size wasn't varied for this case."], "reacting_bonds": {"site_and_mechanism": "the two groups join and leave", "bonds_to_form": ["H145–H146"], "bonds_to_break": ["Si11–H145", "Si15–H146"]}, "outcome": "One saddle was found on the path.", "values": [{"quantity": "barrier", "definition": "The energy of the saddle less that of the surface before the step.", "eV": {"r²SCAN+rVV10": 2.02, "HSE06-D3(BJ)": 1.95, "rev-vdW-DF2": 1.78, "RPBE": 1.79}, "agreement": "The slab's 3 methods with dispersion span 0.24 eV, or 12% of r²SCAN+rVV10's value.", "zero_point_term_to_add_eV": {"r²SCAN+rVV10": -0.1}}, {"quantity": "reverse barrier", "definition": "The energy of the saddle less that of the path's end.", "eV": {"r²SCAN+rVV10": 0.24, "HSE06-D3(BJ)": 0.29, "rev-vdW-DF2": 0.28, "RPBE": 0.35}, "agreement": "The slab's 3 methods with dispersion span 0.05 eV, or 21% of r²SCAN+rVV10's value.", "zero_point_term_to_add_eV": {"r²SCAN+rVV10": 0.01}}, {"quantity": "reaction energy", "definition": "The energy of the products apart less that of the surface before the step. It's negative where the step releases energy. The surface after is the lowest of 3 relaxed forms.", "eV": {"r²SCAN+rVV10": 1.85, "HSE06-D3(BJ)": 1.76, "rev-vdW-DF2": 1.57, "RPBE": 1.4}, "agreement": "The slab's 3 methods with dispersion agree on the sign, and span 0.28 eV, or 15% of r²SCAN+rVV10's value. RPBE, without dispersion, has the same sign as r²SCAN+rVV10.", "zero_point_term_to_add_eV": {"r²SCAN+rVV10": -0.16}}, {"quantity": "reaction energy before anything leaves", "definition": "The energy of the path's end less that of the surface before the step.", "eV": {"r²SCAN+rVV10": 1.78, "HSE06-D3(BJ)": 1.66, "rev-vdW-DF2": 1.51, "RPBE": 1.44}, "agreement": "The slab's 3 methods with dispersion agree on the sign, and span 0.27 eV, or 15% of r²SCAN+rVV10's value. RPBE, without dispersion, has the same sign as r²SCAN+rVV10.", "zero_point_term_to_add_eV": {"r²SCAN+rVV10": -0.11}}, {"quantity": "desorption energy of what leaves", "definition": "The energy of the products apart less that of the path's end. It includes the surface's relaxation afterwards, and no barrier to it was searched for.", "eV": {"r²SCAN+rVV10": 0.06, "HSE06-D3(BJ)": 0.11, "rev-vdW-DF2": 0.06, "RPBE": -0.04}, "agreement": "The slab's 3 methods with dispersion agree on the sign, and span 0.05 eV. RPBE, without dispersion, has the opposite sign to r²SCAN+rVV10.", "zero_point_term_to_add_eV": {"r²SCAN+rVV10": -0.05}}], "rate_constants": {"about": "log₁₀ of rates in s⁻¹ over one saddle at one site, by harmonic transition-state theory. Each takes its method's energies, and r²SCAN+rVV10's quantum vibrations of the atoms that the zero-point terms cover, with those under 50 cm⁻¹ raised to that. The spread is that of the methods with dispersion. It isn't the whole error, since tunnelling, other paths, anharmonic motion and the other atoms' entropy are left out. None is given where a barrier is too low for the theory, or from a molecule that the method binds by under 3kT. They haven't been checked against measurements, and aren't rates of growth or etching.", "tables": [{"of": "From the surface before the step over the saddle.", "rates": [{"celsius": 400, "log10_per_second": {"r²SCAN+rVV10": -1.3, "HSE06-D3(BJ)": -0.8, "rev-vdW-DF2": 0.4, "RPBE": 0.4}, "spread_in_decades": 1.7}, {"celsius": 600, "log10_per_second": {"r²SCAN+rVV10": 2.0, "HSE06-D3(BJ)": 2.5, "rev-vdW-DF2": 3.4, "RPBE": 3.4}, "spread_in_decades": 1.4}, {"celsius": 800, "log10_per_second": {"r²SCAN+rVV10": 4.2, "HSE06-D3(BJ)": 4.5, "rev-vdW-DF2": 5.3, "RPBE": 5.2}, "spread_in_decades": 1.1}, {"celsius": 1000, "log10_per_second": {"r²SCAN+rVV10": 5.6, "HSE06-D3(BJ)": 5.9, "rev-vdW-DF2": 6.6, "RPBE": 6.5}, "spread_in_decades": 1.0}]}]}, "notes": ["Some of this surface's bare mixed dimers have Si up, as a row's tilts were started alternating. ", "HSE06-D3(BJ)'s values are less sure, since the program warned of the surface before the step, the saddle, the path's end and the surface after the step (dispersion reference change)."], "states": {"about": "All of these are r²SCAN+rVV10's, unless a key names another method. An atom's number is its place in the cell, and a bonded neighbour is any atom within about 1.3 times the sum of the covalent radii, which at a saddle can be a mere contact. Energies count from the surface before the step, with any arriving gas far away. An imaginary wavenumber is from DFT's curvature along a direction that the optimiser's model gave, so its size is a lower limit. Stiff vibrations are the harmonic ones above 1300 cm⁻¹, of the atoms around the reacting bonds alone. Bader's charges are left out where their basins were doubtful, and on a slab with covalent bonds between like atoms, where their signs can mislead. Löwdin's are on another scale, and are too positive by the electrons that their orbitals miss, as their mean shows. A slab's gap and edges are those of the whole thin slab at its k-points, surface states and underside included, so they aren't the material's own. Those points omit Γ, so they can overstate even the slab's gap, and serve only to compare states. Where a molecule has no bound empty level, its LUMO is a state of its box. The dipole is the whole cell's, and is positive where its positive end is on top.", "in_order": [{"state": "the surface before the step", "is": "a minimum", "energy_eV": 0.0, "lengths_Å": {"H145–H146": 3.82, "Si11–H145": 1.49, "Si15–H146": 1.5}, "stiff_vibrations_per_cm": [2142, 2169], "bonded_neighbours_Å": {"Si11": "H145 1.49, Si27 2.36, Ge23 2.39, Ge12 2.44", "Si15": "H146 1.50, Si27 2.36, Si31 2.36, Ge16 2.53", "H145": "Si11 1.49", "H146": "Si15 1.50"}, "loewdin_charges_e": {"Si11": 0.21, "Si15": 0.14, "H145": -0.04, "H146": -0.05, "mean of all atoms": 0.03}, "gap_eV": {"r²SCAN+rVV10": 0.62, "HSE06-D3(BJ)": 0.98}, "band_edges_from_the_vacuum_eV": {"r²SCAN+rVV10": {"highest_filled": -5.2, "lowest_empty": -4.58}, "HSE06-D3(BJ)": {"highest_filled": -5.32, "lowest_empty": -4.34}}, "dipole_e_Å": -0.2}, {"state": "the path's start", "is": "a minimum", "energy_eV": 0.0, "lengths_Å": {"H145–H146": 3.81, "Si11–H145": 1.49, "Si15–H146": 1.5}}, {"state": "the saddle", "is": "a saddle", "energy_eV": 2.02, "lengths_Å": {"H145–H146": 0.88, "Si11–H145": 2.05, "Si15–H146": 1.95}, "angles_deg": {"Si11–H145–H146": 137, "Si15–H146–H145": 129}, "imaginary_wavenumber_per_cm": 264, "stiff_vibrations_per_cm": [2196], "bonded_neighbours_Å": {"Si11": "Si27 2.35, Ge12 2.43, Ge23 2.45", "Si15": "Si27 2.34, Si31 2.38, Ge16 2.51", "H145": "H146 0.88", "H146": "H145 0.88"}, "loewdin_charges_e": {"Si11": -0.02, "Si15": 0.17, "H145": 0.05, "H146": -0.01, "mean of all atoms": 0.03}, "gap_eV": {"r²SCAN+rVV10": 0.64, "HSE06-D3(BJ)": 1.0}, "dipole_e_Å": -0.2}, {"state": "the path's end", "is": "a minimum", "energy_eV": 1.78, "lengths_Å": {"H145–H146": 0.75, "Si11–H145": 3.99, "Si15–H146": 2.84}, "stiff_vibrations_per_cm": [4339], "bonded_neighbours_Å": {"Si11": "Si27 2.39, Ge12 2.41, Ge23 2.44", "Si15": "Si31 2.33, Si27 2.34, Ge16 2.46", "H145": "H146 0.75", "H146": "H145 0.75"}, "loewdin_charges_e": {"Si11": -0.09, "Si15": 0.26, "H145": 0.05, "H146": 0.05, "mean of all atoms": 0.03}, "gap_eV": {"r²SCAN+rVV10": 0.64, "HSE06-D3(BJ)": 1.0}, "dipole_e_Å": -0.22}, {"state": "the surface after the step", "is": "a minimum", "bonded_neighbours_Å": {"Si11": "Si27 2.35, Ge23 2.37, Ge12 2.45", "Si15": "Si31 2.40, Si27 2.40, Ge16 2.40"}, "loewdin_charges_e": {"Si11": 0.26, "Si15": -0.12, "mean of all atoms": 0.03}, "gap_eV": {"r²SCAN+rVV10": 0.63, "HSE06-D3(BJ)": 0.99}, "band_edges_from_the_vacuum_eV": {"r²SCAN+rVV10": {"highest_filled": -5.24, "lowest_empty": -4.61}, "HSE06-D3(BJ)": {"highest_filled": -5.37, "lowest_empty": -4.38}}, "dipole_e_Å": -0.25}, {"state": "the leaving gas", "is": "a molecule of H₂", "lengths_Å": {"H145–H146": 0.74}, "stiff_vibrations_per_cm": [4431], "bonded_neighbours_Å": {"H145": "H146 0.74", "H146": "H145 0.74"}, "loewdin_charges_e": {"H145": 0.04, "H146": 0.04, "mean of all atoms": 0.04}, "homo_lumo_gap_eV": {"r²SCAN+rVV10": 10.91, "HSE06-D3(BJ)": 11.48}}]}, "structures": {"about": "Positions in Å of the reacting groups and the atoms that hold them, with the vacuum along +z. The slab is periodic in its plane, so two bonded atoms may be printed a cell apart. The minima and saddles are r²SCAN+rVV10's.", "the path's start": "Si11 8.58 7.94 15.13; Ge12 10.99 7.84 14.78; Si15 8.65 11.79 15.16; Ge16 11.15 11.76 15.57; Ge23 7.91 5.93 14.02; Si27 7.99 9.89 13.93; Si31 8.05 13.73 13.96; H145 8.24 7.97 16.58; H146 7.96 11.77 16.49", "the saddle": "Si11 8.52 8.09 15.30; Ge12 10.88 7.88 14.76; Si15 8.77 11.68 14.95; Ge16 11.21 11.74 15.57; Ge23 7.91 6.04 14.12; Si27 8.02 9.81 13.77; Si31 8.01 13.74 14.02; H145 8.30 9.70 16.55; H146 8.31 10.58 16.49", "the path's end": "Si11 8.49 7.97 15.48; Ge12 10.79 7.86 14.78; Si15 8.88 11.78 14.69; Ge16 11.19 11.78 15.56; Ge23 7.95 6.05 14.07; Si27 8.01 9.74 13.95; Si31 8.01 13.80 13.93; H145 7.46 11.44 17.14; H146 7.49 12.19 17.14"}, "run_times": ["relaxations with the learned potential PET-MAD and D3(BJ) (146 atoms): 86 s on 8 vCPUs (AMD EPYC).", "r²SCAN+rVV10 relaxation in our DFT code, with the learned potential PET-MAD choosing the steps, 8 runs (144 to 148 atoms): 80 to 348 s each on 16 vCPUs (AMD EPYC).", "r²SCAN+rVV10 single point in our DFT code, with a search for lower electronic states, 11 runs (144 to 146 atoms): 242 to 576 s each on 16 vCPUs (AMD EPYC, Intel Xeon).", "search for the step's paths with the learned potential PET-MAD and D3(BJ) (146 atoms): 1,138 s on 16 vCPUs (AMD EPYC).", "r²SCAN+rVV10 search for saddles and their ends in our DFT code, with the learned potential PET-MAD choosing the steps (146 atoms): 7,905 s on 16 vCPUs (AMD EPYC).", "r²SCAN+rVV10 relaxation of a molecule in our DFT code, with the learned potential PET-MAD choosing the steps (2 atoms): 14 s on 8 vCPUs (AMD EPYC).", "r²SCAN+rVV10 single point of a molecule in our DFT code, with a search for lower electronic states (2 atoms): 25 s on 8 vCPUs (AMD EPYC).", "rev-vdW-DF2 single point of a molecule in our DFT code, with a search for lower electronic states (2 atoms): 15 s on 8 vCPUs (Intel Xeon).", "RPBE single point of a molecule in our DFT code, with a search for lower electronic states (2 atoms): 8 s on 8 vCPUs (Intel Xeon).", "HSE06-D3(BJ) single point of a molecule in our DFT code, with a search for lower electronic states (2 atoms): 13 s on 8 vCPUs (Intel Xeon).", "rev-vdW-DF2 single point in our DFT code, with a search for lower electronic states (146 atoms): 145 s on 16 vCPUs (AMD EPYC).", "RPBE single point in our DFT code, with a search for lower electronic states (146 atoms): 105 s on 16 vCPUs (AMD EPYC).", "HSE06-D3(BJ) single point in our DFT code, with a search for lower electronic states (146 atoms): 30 s on one H200.", "rev-vdW-DF2 single points on 3 structures in our DFT code, with a search for lower electronic states (146 atoms): 362 s on 16 vCPUs (AMD EPYC).", "RPBE single points on 3 structures in our DFT code, with a search for lower electronic states (146 atoms): 343 s on 16 vCPUs (AMD EPYC).", "HSE06-D3(BJ) single points on 3 structures in our DFT code, with a search for lower electronic states (146 atoms): 74 s on one H200.", "r²SCAN+rVV10 force constants by finite differences in our DFT code, 4 runs (144 to 146 atoms): 1,010 to 1,301 s each on 16 vCPUs (AMD EPYC).", "r²SCAN+rVV10 force constants by finite differences in our DFT code (2 atoms): 35 s on 8 vCPUs (Intel Xeon)."]}